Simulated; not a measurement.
{"material": "amorphous SiO₂/largely crystalline HfO₂ with an oxide layer of Ge, at 10.9×10¹⁴ cations/cm²", "family": "thinner and thicker dipole layers between amorphous silica and largely crystalline hafnia", "design": {"dopant": "Ge", "codopant": null, "share": 50, "cations": 12}, "added_cations_1e14_per_cm2": {"Ge": 10.88}, "method": "Learned potentials made this structure. NEP89 quenched the two films, and PET-MAD relaxed them, and then, with every mass set to 25 u, melted the middle of the stack at 5000 K, held it at 3200 K for 4.5 ps, cooled it to 1400 K in 9 ps and then to 100 K, and relaxed it. r²SCAN at 500 eV (PAW, Γ point, dipole correction) then relaxed it for up to 12 steps, towards 0.12 eV/Å. Atoms tagged 0 stayed where the potentials put them, and those tagged 2 moved as one body. The undoped stacks' and crystalline oxides' values were calculated beforehand in the DFT code, with the same PAW files. A threshold shift is the vacuum step of a blank, which is the same stack with a layer of HfO₂, less this stack's. The blank's layer has as many cations as this one. What HSE06 adds to the blank is taken from a blank with eight. No cell was tested for whether bonds still join the silica to the hafnia.", "check_against_measurements": "At this dose the method failed its check. With La, Al and Y, mean shifts from the blank were 0.37 V off, where predicting no shift gives 0.29, though the three came out in the measured order. From the stack with no layer, which wasn't the check's zero, they were 0.20 V off. The measured values were interpolated or scaled from other doses, and the other elements and quantities are unchecked at this one. No measured shift was compared for Ge.", "limits": "There is no silicon channel, gate metal or fixed charge, and the layer was put at the interface by hand. The potentials have no explicit long-range electrostatics. PET-MAD's energies favour large dipoles more than r²SCAN's do, so it probably exaggerates differences between layers. The slab's free faces can set its gap. The melt's height is fixed by an assumed volume for each oxide, which the added thickness mostly repeats.", "note": "This is one small glass. Its step scatters from glass to glass by 0.6 to 1.2 V, depending on the layer, so only the mean of many is a prediction. A state's shares are as the DFT code divides it among the atoms, and another division would give other shares.", "zero_of_the_shifts": "The blank only adds HfO₂ to HfO₂, which should shift nothing, yet its vacuum step lies 0.41 ± 0.05 V from that of the stack with no layer, for an unknown cause. So the zero of these shifts is unsure by about that much, and those from the blank were mostly more negative than the measured ones. This layer's mean shift is negative from the blank and positive from the stack with no layer, so the calculation doesn't show which way it moves a threshold.", "threshold_shift_of_all_cells_V": {"mean": -0.323, "standard_error": 0.074, "cells": 127, "mean_from_the_stack_with_no_layer": 0.088}, "r2SCAN": {"vacuum_step_hafnia_less_silica_eV": -0.904, "slab_gap_eV": 3.197, "highest_filled_state_shares": {"O": 0.94, "Si": 0.0, "Hf": 0.06, "Ge": 0.0}, "lowest_empty_state_shares": {"O": 0.57, "Si": 0.02, "Hf": 0.05, "Ge": 0.35}, "threshold_shift_V": -0.646, "largest_force_left_eV_per_angstrom": 0.074, "dopants": {"Ge": {"effective_coordination_number": 4.09, "oxygen_bond_angstrom": 1.759, "share_of_its_oxygens_on_Si": 0.41, "share_of_its_oxygens_on_Hf": 0.36}}, "Si_O_Si_bridges": 40, "oxygens_on_one_Si": 16, "O_O_bonds": 0}, "structure_from_the_learned_potentials": {"cell_angstrom": [10.5, 10.5, 30.0], "elements": "O Si Si O O O Si O O O O Si O Si Si O Si Si O O O Si Si O O O O O O O O O Si O O O Si Si O O O Si O O O O Si O Si O Si O O O O Si O O Si Si O O Si Si O O Si O Si O O O Hf O O Hf O O Hf O O O Hf Hf Hf O O Hf O O Hf O O Hf O O O Hf O O O O O O Hf Hf O O O O O O O O O O O Hf Hf O O O O O O Hf Hf O O Hf O O Hf Hf Hf O O O O Hf O Hf Hf Hf O O O Ge Ge O O O Ge Ge O Ge O Ge O O O O Ge Ge O O O O Ge O O Ge Ge O O O Ge O O O", "tags": "110111100111101011111011101101111001010000000011000001100111110010010000122122112221122122111222111111122111211212221221112122122211222221111221111111111111111111111111111111111111", "positions_angstrom": [[1.604, 2.774, 9.557], [1.472, 7.855, 9.174], [0.545, 3.571, 8.653], [0.556, 2.604, 11.989], [10.152, 4.45, 9.724], [8.282, 2.609, 11.592], [1.892, 1.556, 16.378], [4.433, 6.752, 5.066], [5.133, 9.379, 5.562], [8.913, 9.293, 10.333], [4.866, 5.505, 9.298], [1.552, 5.975, 12.4], [9.322, 0.658, 12.734], [8.955, 9.348, 6.703], [5.176, 0.101, 11.906], [5.259, 4.156, 5.122], [7.714, 8.231, 10.536], [7.892, 0.192, 13.345], [0.076, 6.527, 12.033], [5.105, 0.58, 10.346], [8.394, 5.163, 11.671], [8.358, 6.497, 7.957], [2.695, 8.752, 11.827], [7.647, 7.705, 12.07], [1.91, 4.801, 11.346], [4.256, 7.725, 7.504], [8.252, 6.81, 9.684], [2.643, 7.171, 12.258], [6.817, 6.023, 7.88], [4.791, 1.25, 12.997], [9.709, 9.381, 16.745], [6.756, 10.305, 12.23], [6.071, 10.45, 9.213], [9.848, 2.943, 7.679], [9.446, 10.3, 7.917], [3.926, 3.958, 14.002], [4.066, 5.213, 5.5], [1.816, 3.202, 11.121], [5.896, 3.523, 7.533], [5.955, 1.586, 5.607], [10.474, 4.151, 5.39], [6.244, 3.152, 5.987], [1.408, 8.662, 7.74], [2.59, 8.597, 5.499], [10.284, 9.016, 5.778], [8.441, 7.936, 7.277], [7.405, 3.936, 11.318], [9.932, 1.167, 10.167], [6.064, 0.06, 6.221], [7.864, 3.404, 5.8], [1.165, 8.214, 6.207], [2.559, 4.74, 5.053], [1.379, 4.453, 7.556], [7.478, 0.745, 9.264], [3.276, 2.67, 11.514], [1.242, 4.994, 6.004], [0.971, 6.608, 6.036], [2.56, 6.651, 9.122], [9.68, 1.807, 11.643], [8.969, 0.138, 9.407], [6.439, 8.87, 9.707], [7.008, 4.045, 9.751], [9.262, 3.897, 6.465], [3.867, 6.323, 8.293], [2.01, 8.869, 10.35], [5.434, 0.229, 7.721], [4.122, 8.143, 5.906], [0.084, 7.082, 9.429], [6.134, 4.733, 8.594], [9.126, 5.378, 7.106], [7.634, 10.082, 6.064], [3.843, 5.244, 7.1], [3.845, 2.188, 19.229], [5.569, 7.666, 23.13], [5.568, 10.389, 22.937], [0.34, 2.237, 19.67], [9.068, 7.666, 23.129], [7.32, 5.18, 24.892], [0.474, 7.686, 19.61], [7.409, 0.924, 21.305], [9.071, 10.389, 22.937], [0.318, 2.739, 24.942], [9.069, 3.887, 24.518], [8.825, 4.635, 20.914], [4.558, 6.844, 15.459], [3.818, 5.18, 24.892], [9.067, 2.415, 23.129], [3.897, 7.622, 19.582], [3.818, 7.988, 24.944], [7.318, 2.738, 24.947], [9.031, 10.072, 20.892], [0.215, 1.087, 21.332], [7.453, 6.245, 21.289], [9.07, 9.136, 24.52], [0.319, 7.988, 24.943], [0.32, 10.43, 24.894], [0.434, 9.086, 21.092], [2.001, 4.901, 20.789], [0.456, 1.523, 17.248], [2.559, 5.22, 16.311], [9.568, 0.58, 19.164], [7.264, 8.963, 20.991], [2.156, 6.219, 19.036], [0.318, 5.18, 24.892], [2.069, 3.886, 24.518], [7.363, 7.496, 19.608], [3.663, 6.295, 21.195], [4.484, 7.79, 17.22], [7.318, 10.429, 24.894], [5.358, 1.016, 19.164], [7.306, 1.305, 14.359], [9.07, 5.14, 22.934], [1.594, 3.867, 18.893], [2.07, 10.389, 22.937], [5.569, 5.14, 22.936], [5.569, 2.415, 23.131], [8.088, 1.245, 17.036], [5.569, 3.886, 24.519], [7.318, 6.551, 23.418], [5.2, 3.791, 18.722], [8.802, 5.818, 19.134], [0.427, 6.339, 21.127], [2.069, 2.414, 23.129], [7.33, 7.897, 17.536], [3.819, 2.739, 24.945], [3.818, 1.3, 23.42], [5.479, 4.806, 20.745], [7.319, 7.988, 24.946], [2.068, 5.14, 22.935], [2.069, 9.136, 24.519], [0.291, 3.736, 21.097], [2.166, 8.766, 19.259], [0.318, 6.55, 23.418], [5.57, 9.136, 24.52], [0.317, 1.3, 23.419], [2.068, 7.666, 23.127], [3.819, 10.43, 24.895], [0.635, 8.184, 14.76], [5.583, 6.358, 19.459], [2.203, 10.165, 20.866], [2.058, 1.155, 19.511], [7.318, 1.3, 23.42], [3.818, 6.551, 23.418], [5.673, 10.406, 20.795], [9.145, 3.3, 19.148], [3.102, 2.017, 17.305], [0.373, 7.025, 17.428], [9.714, 5.904, 10.627], [10.031, 7.809, 16.033], [8.184, 9.371, 14.226], [1.644, 2.665, 15.18], [8.805, 6.933, 15.083], [7.73, 7.723, 13.883], [5.887, 3.931, 17.12], [10.392, 4.559, 16.922], [6.712, 1.115, 15.984], [3.331, 8.195, 14.765], [5.91, 8.847, 17.398], [4.245, 9.27, 11.94], [5.807, 10.127, 16.233], [1.883, 9.696, 12.884], [3.704, 3.718, 20.729], [2.389, 4.18, 14.853], [9.558, 0.43, 17.423], [1.513, 5.326, 13.887], [2.025, 0.105, 15.671], [7.584, 4.33, 16.917], [3.874, 1.055, 21.286], [1.99, 9.252, 14.581], [5.171, 5.154, 16.179], [5.595, 8.943, 19.155], [4.545, 2.963, 12.678], [1.377, 5.257, 17.647], [6.003, 3.797, 12.178], [3.951, 9.013, 21.015], [6.128, 7.356, 14.436], [8.953, 4.518, 17.904], [7.112, 3.73, 20.921], [5.642, 2.426, 16.262], [9.163, 8.467, 19.46]]}, "structure_after_r2SCAN": {"cell_angstrom": [10.5, 10.5, 30.0], "elements": "O Si Si O O O Si O O O O Si O Si Si O Si Si O O O Si Si O O O O O O O O O Si O O O Si Si O O O Si O O O O Si O Si O Si O O O O Si O O Si Si O O Si Si O O Si O Si O O O Hf O O Hf O O Hf O O O Hf Hf Hf O O Hf O O Hf O O Hf O O O Hf O O O O O O Hf Hf O O O O O O O O O O O Hf Hf O O O O O O Hf Hf O O Hf O O Hf Hf Hf O O O O Hf O Hf Hf Hf O O O Ge Ge O O O Ge Ge O Ge O Ge O O O O Ge Ge O O O O Ge O O Ge Ge O O O Ge O O O", "tags": "110111100111101011111011101101111001010000000011000001100111110010010000122122112221122122111222111111122111211212221221112122122211222221111221111111111111111111111111111111111111", "positions_angstrom": [[1.63, 2.768, 9.517], [1.472, 7.849, 9.155], [0.545, 3.571, 8.653], [0.646, 2.575, 11.952], [10.17, 4.44, 9.733], [8.383, 2.628, 11.555], [2.033, 1.578, 16.218], [4.433, 6.752, 5.066], [5.133, 9.379, 5.562], [8.915, 9.295, 10.315], [4.868, 5.504, 9.298], [1.588, 5.984, 12.32], [9.398, 0.617, 12.646], [8.955, 9.348, 6.703], [5.205, 0.102, 11.877], [5.259, 4.156, 5.122], [7.715, 8.232, 10.495], [7.96, 0.18, 13.25], [0.125, 6.56, 11.961], [5.113, 0.598, 10.324], [8.436, 5.181, 11.649], [8.358, 6.497, 7.957], [2.744, 8.752, 11.769], [7.626, 7.693, 12.013], [1.956, 4.799, 11.28], [4.256, 7.725, 7.504], [8.257, 6.819, 9.663], [2.688, 7.171, 12.2], [6.817, 6.023, 7.88], [4.819, 1.253, 12.967], [9.885, 9.43, 16.558], [6.794, 10.318, 12.158], [6.08, 10.459, 9.201], [9.848, 2.943, 7.679], [9.446, 10.3, 7.917], [4.003, 4.046, 13.862], [4.066, 5.213, 5.5], [1.883, 3.198, 11.07], [5.896, 3.523, 7.533], [5.955, 1.586, 5.607], [10.474, 4.151, 5.39], [6.244, 3.152, 5.987], [1.408, 8.662, 7.74], [2.59, 8.597, 5.499], [10.284, 9.016, 5.778], [8.441, 7.936, 7.277], [7.48, 3.936, 11.285], [9.976, 1.165, 10.117], [6.064, 0.06, 6.221], [7.864, 3.404, 5.8], [1.165, 8.214, 6.207], [2.559, 4.74, 5.053], [1.379, 4.453, 7.556], [7.486, 0.757, 9.263], [3.358, 2.686, 11.436], [1.242, 4.994, 6.004], [0.971, 6.608, 6.036], [2.554, 6.638, 9.111], [9.763, 1.8, 11.599], [8.975, 0.143, 9.4], [6.447, 8.877, 9.661], [7.053, 4.059, 9.726], [9.262, 3.897, 6.465], [3.867, 6.323, 8.293], [2.027, 8.868, 10.31], [5.434, 0.229, 7.721], [4.122, 8.143, 5.906], [0.08, 7.074, 9.382], [6.134, 4.733, 8.594], [9.126, 5.378, 7.106], [7.634, 10.082, 6.064], [3.843, 5.244, 7.1], [4.069, 2.191, 19.018], [5.799, 7.689, 22.903], [5.798, 10.412, 22.709], [0.548, 2.254, 19.453], [9.298, 7.689, 22.901], [7.55, 5.203, 24.664], [0.693, 7.73, 19.409], [7.63, 0.936, 21.066], [9.301, 10.412, 22.71], [0.548, 2.762, 24.714], [9.298, 3.91, 24.291], [9.052, 4.658, 20.69], [4.572, 6.792, 15.35], [4.047, 5.203, 24.664], [9.296, 2.438, 22.901], [4.114, 7.646, 19.374], [4.048, 8.011, 24.716], [7.548, 2.761, 24.72], [9.236, 10.075, 20.686], [0.448, 1.093, 21.11], [7.71, 6.276, 21.06], [9.3, 9.159, 24.293], [0.549, 8.011, 24.716], [0.549, 10.454, 24.667], [0.655, 9.101, 20.886], [2.206, 4.921, 20.569], [0.591, 1.583, 17.074], [2.723, 5.274, 16.115], [9.764, 0.597, 18.974], [7.471, 8.967, 20.788], [2.362, 6.267, 18.817], [0.547, 5.204, 24.664], [2.299, 3.909, 24.291], [7.58, 7.508, 19.39], [3.882, 6.314, 20.975], [4.638, 7.797, 17.071], [7.548, 10.452, 24.667], [5.551, 0.99, 18.9], [7.422, 1.34, 14.227], [9.3, 5.163, 22.707], [1.744, 3.932, 18.662], [2.299, 10.412, 22.71], [5.799, 5.163, 22.708], [5.799, 2.438, 22.904], [8.211, 1.253, 16.891], [5.799, 3.91, 24.291], [7.548, 6.574, 23.191], [5.462, 3.775, 18.552], [8.981, 5.819, 18.874], [0.624, 6.351, 20.895], [2.299, 2.438, 22.902], [7.532, 7.881, 17.291], [4.048, 2.762, 24.717], [4.048, 1.323, 23.192], [5.689, 4.819, 20.531], [7.549, 8.011, 24.718], [2.298, 5.163, 22.708], [2.299, 9.159, 24.292], [0.517, 3.743, 20.894], [2.387, 8.807, 19.051], [0.548, 6.573, 23.19], [5.799, 9.16, 24.293], [0.547, 1.323, 23.191], [2.298, 7.69, 22.9], [4.048, 10.453, 24.668], [0.653, 8.21, 14.565], [5.803, 6.366, 19.252], [2.419, 10.195, 20.642], [2.269, 1.185, 19.293], [7.548, 1.324, 23.193], [4.048, 6.574, 23.19], [5.899, 10.418, 20.563], [9.359, 3.316, 18.925], [3.256, 2.069, 17.107], [0.536, 7.064, 17.23], [9.734, 5.915, 10.595], [10.094, 7.823, 15.874], [8.209, 9.363, 14.146], [1.773, 2.648, 14.99], [8.88, 6.916, 14.936], [7.748, 7.716, 13.811], [6.099, 3.93, 16.937], [10.581, 4.603, 16.675], [6.83, 1.128, 15.847], [3.346, 8.174, 14.71], [6.102, 8.82, 17.179], [4.302, 9.252, 11.888], [5.942, 10.13, 16.058], [1.961, 9.732, 12.801], [3.897, 3.744, 20.491], [2.46, 4.192, 14.706], [9.704, 0.47, 17.24], [1.507, 5.305, 13.787], [2.14, 0.102, 15.571], [7.801, 4.241, 16.665], [4.107, 1.088, 21.042], [2.034, 9.255, 14.486], [5.354, 5.184, 16.081], [5.841, 8.938, 18.94], [4.618, 2.966, 12.609], [1.528, 5.329, 17.451], [6.088, 3.772, 12.14], [4.18, 9.044, 20.798], [6.146, 7.37, 14.355], [9.15, 4.51, 17.663], [7.338, 3.765, 20.726], [5.763, 2.45, 16.074], [9.373, 8.484, 19.248]]}, "run_times": ["melt and quench of 2 cells with the learned potential PET-MAD, 64 runs (180 atoms): 3,212 to 9,440 s each on 4 vCPUs (AMD EPYC, Intel Xeon).", "r²SCAN relaxation, 128 runs (180 atoms): 86 to 940 s each on 16 vCPUs (AMD EPYC, Intel Xeon).", "HSE06 single point, 4 runs (180 atoms): 495 to 1,134 s each on 16 vCPUs (AMD EPYC)."]}